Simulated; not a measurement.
{"formula": "NdCuS2", "space_group": "P2_1/c", "property": "point defect", "of": {"defect": "Cu vacancy"}, "method": {"name": "r²SCAN supercell at one k-point, searched from several starting structures in PBEsol, corrected for its size, and set against HSE06's band edges", "program": "VASP 6.6.1, with our DFT code for the band edges and the permittivity, and pydefect 0.10.1 for the correction"}, "notes": ["Charges from +1 to −1 were calculated, in a supercell of 48 atoms whose images lie 9.7 Å apart. There, at one mean-value k-point, away from Γ, VASP relaxed six defect structures with PBEsol, and then, with r²SCAN, the best at each charge that the defect held. A relaxation stops, often at its first step in the second functional, once it is predicted to gain under 4 meV more in the first or 8 meV in the second, and that gain is counted. One that runs out of steps may have up to 50 meV left. The size correction (after Kumagai and Oba) uses a static permittivity of 16.0 to 19.3 by axis.", "Aligned by the mean electrostatic potential, HSE06's valence-band top lies 0.58 eV below r²SCAN's, and its conduction-band bottom 0.10 eV above r²SCAN's, whose gap is 1.39 eV with the supercell's settings. The 4f electrons of Nd are held in the core, so any band edge, level or trapping that they would bring is left out. Unless it is said below, a deep level stays put while those edges move, so its depth changes by that edge's shift.", "The remaining notes are on the crystal's structure and ground state.", "Nd is calculated as trivalent, with its 4f electrons held in the core, so their moment and levels are left out. Its PAW file is pslibrary's, regenerated with an added f projector that was set by agreement with VASP.", "r²SCAN puts Cu's and Ag's filled d levels too high, so such a compound's gap is typically 0.6 to 1.1 eV too narrow, and can close."], "caution": "The crystal's structure or ground state is in some doubt; see the notes after the results.", "structure": {"cell": {"a": 6.522, "b": 7.19, "c": 6.863, "beta": 97.74}, "sites": [["Nd", "4e", 0.191, 0.0514, 0.3013], ["Cu", "4e", 0.4232, 0.6594, 0.4465], ["S", "4e", 0.0861, 0.7256, 0.4983], ["S", "4e", 0.4128, 0.1154, 0.7239]], "relaxed_in": "r²SCAN", "starting_structure": "a measured one from the Crystallography Open Database"}, "values": {"host_band_gap_eV": 2.07, "stable_charges": [0, -1], "transition_levels": [{"charges": "0/-1", "above_valence_band_eV": 0.03, "below_conduction_band_eV": 2.04, "kind": "shallow acceptor"}], "formation_energy_with_fermi_level_at_valence_band_top_eV": {"0": 0.79, "-1": 0.81}, "formation_energy_with_fermi_level_in_mid_gap_eV": -0.22, "growth_for_these_energies": {"favours_the_defect": "most", "chemical_potentials_from_elements_at_0_K_eV": {"Cu": -0.35}, "in_equilibrium_with": ["solid CuS from the Materials Project", "solid Nd₁₀S₁₉ from the Materials Project"]}, "opposite_growth": {"chemical_potentials_from_elements_at_0_K_eV": {"Cu": 0.0}, "in_equilibrium_with": ["elemental Cu"], "adds_to_formation_energy_eV": 0.35}}, "ground_state": {"method": "r²SCAN", "program": "our DFT code", "energy_above_hull_meV_per_atom": 0, "magnetic_order_without_4f_moments": "none"}, "notes_on_the_results": {"notes": ["The level (0/−1) is shallow: no deeper state of its hole was found by a search that began in PBEsol, and a hydrogen-like model with a calculated band mass of 0.6 free-electron masses binds it by roughly 0.025 eV.", "At a charge of −1, its 4 nearest S (at first 2.32 to 2.49 Å away) move about 0.1 Å outwards, and its nearest Cu (at first 2.57 Å away) moves about 0.05 Å inwards.", "With the Fermi level less than 1.25 eV below the conduction-band bottom its energy is below zero, so it would form until it had pushed the Fermi level back.", "The remaining notes are on the crystal's structure and ground state.", "Learned potentials relaxed some other structures of this formula and put them higher, and DFT didn't calculate them, so one may still be lower."], "on_the_method": {"known_error": "This sort of defect wasn't checked systematically, but donors' levels deeper than 0.1 eV were 0.4 eV from measured ones on average, and anion vacancies' 0.6 eV; formation energies were 0.5 eV off for Schottky and Frenkel pairs, nearly all in halides, and a like calculation of neutral oxygen vacancies was 0.8 eV off."}}, "run_times": {"this_property": ["Our DFT code, r²SCAN single point (16 atoms, 36 k-points): 8 s on 4 vCPUs (AMD EPYC 9R45).", "Our DFT code, HSE06 single point with band energies (16 atoms, 54 k-points, bands at 1 k-point): 3.1 min on 16 vCPUs (AMD EPYC).", "Our DFT code, r²SCAN single point with band energies (16 atoms, 60 k-points, bands at 4 k-points): 22 s on 4 vCPUs (AMD EPYC).", "Our DFT code, r²SCAN DFPT Γ-point phonons, permittivity and Born charges with their ground state (16 atoms, 90 k-points, 384-point k-mesh for the field's response in a reduced basis): 13 min on 16 vCPUs (AMD EPYC).", "pydefect, finite-size charge corrections, 7 runs: 2 to 4 s each on 4 vCPUs (AMD EPYC), summing to 21 s.", "Its runs, timed or not, include those on the perfect crystal, and any on an element, but not those behind its hull of competing phases."]}}